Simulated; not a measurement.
{"formula": "Ba4SiAs4", "space_group": "P-43n", "property": "electric field gradients and quadrupole couplings", "method": {"name": "r²SCAN+rVV10", "program": "dft", "known_error": "In our tests on 74 crystals, 83 quadrupole couplings of various elements lay typically 10% from the measured ones, and within 25% four times in five, though small ones can be far off."}, "notes": ["The gradients are for atoms at rest. Vzz is the tensor's principal value of largest size. A coupling is the size of eQVzz/h, for the isotope's tabulated quadrupole moment Q (Stone, IAEA, INDC(NDS)-0833, 2021). A site's number counts its element's sites in the structure's order.", "The remaining notes are on the crystal's structure and ground state.", "The gap in r²SCAN+rVV10 is typically 20 to 30% too narrow, by our tests."], "structure": {"cell": {"a": 13.325}, "sites": [["Ba", "8e", 0.145, 0.145, 0.145], ["Ba", "24i", 0.0949, 0.3551, 0.8678], ["Si", "2a", 0, 0, 0], ["Si", "6c", 0.25, 0.5, 0], ["As", "8e", 0.3961, 0.3961, 0.3961], ["As", "24i", 0.1029, 0.3483, 0.6115]], "relaxed_in": "r²SCAN+rVV10", "starting_structure": "a measured one from the Crystallography Open Database"}, "values": {"sites": {"Ba1": {"Vzz_1e21_V_per_m2": -3.69, "asymmetry": 0.0, "isotope": "137Ba", "quadrupole_coupling_size_MHz": 21.1, "highest_NQR_line_MHz": 10.5}, "Ba2": {"Vzz_1e21_V_per_m2": 2.28, "asymmetry": 0.09, "isotope": "137Ba", "quadrupole_coupling_size_MHz": 13.0, "highest_NQR_line_MHz": 6.52}, "Si1": {"Vzz_1e21_V_per_m2": 0.0}, "Si2": {"Vzz_1e21_V_per_m2": 0.137, "asymmetry": 0.0}, "As1": {"Vzz_1e21_V_per_m2": 17.5, "asymmetry": 0.0, "Vzz_axis": "along ⟨111⟩ (towards a neighbouring Si)", "isotope": "75As", "quadrupole_coupling_size_MHz": 131, "highest_NQR_line_MHz": 65.7}, "As2": {"Vzz_1e21_V_per_m2": 18.3, "asymmetry": 0.05, "Vzz_axis": "towards a neighbouring Si", "isotope": "75As", "quadrupole_coupling_size_MHz": 138, "highest_NQR_line_MHz": 69.0}}}, "ground_state": {"method": "r²SCAN+rVV10", "program": "dft", "energy_above_hull_meV_per_atom": 0, "magnetic_order": "none"}, "notes_on_the_results": {"notes": ["By Löwdin's projections, As1's p orbital along the axis of Vzz holds 1.09 electrons, and the two across it 1.43 each on average; As2's p orbital along the axis of Vzz holds 1.08 electrons, and the two across it 1.43 each on average. These counts move charge from anions to cations, so they compare only between sites with like neighbours, and to about 0.03 electron. In our tests such counts followed large changes of a gradient, but not always those of about 10%."]}, "run_times": {"this_property": ["r²SCAN+rVV10 single point with electric field gradients (72 atoms, 3×3×3 k-mesh): 63 s on 16 vCPUs (AMD EPYC).", "r²SCAN+rVV10 single point (72 atoms, 3×3×3 k-mesh): 2.5 min on 16 vCPUs (AMD EPYC).", "Together these used 57 vCPU-minutes."]}}